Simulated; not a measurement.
{"formula": "CdZnO2", "space_group": "Pmn2_1", "property": "electronic permittivity and Born charges", "method": {"name": "HSE06 perturbation theory, with the ions held, on the structure from r²SCAN", "program": "dft", "known_error": "In our tests of HSE06 on 19 crystals without moments, the electronic permittivity was typically 2% from the measured one, and at worst 35% too low."}, "notes": ["The indices and the reflectance, at normal incidence, hold well below the gap and above the vibrations, and the polarisability is by Clausius and Mossotti's relation. A single permittivity is a mean over directions, and the single index and the reflectance follow from the mean electronic permittivity. The principal indices are listed lowest first, and the birefringence is their spread.", "Tensors have x along a and y in the plane of a and b, and a Born tensor is that of the atom at its site's listed position, with a row for each direction of the field. An element's sites are numbered in the structure's order.", "The structure's stability wasn't tested in HSE06.", "The remaining notes are on the crystal's structure and ground state.", "The gap of an oxide of Zn, Cd, In or tetravalent Sn in r²SCAN is often half the real one."], "caution": "Some of these results are doubtful; see the notes after them.", "values": {"electronic_permittivity": 4.37, "refractive_index": 2.09, "principal_refractive_indices": [2.067, 2.089, 2.112], "birefringence": 0.044, "reflectance_below_the_gap": 0.124, "electronic_polarisability_Å3_per_formula_unit": 6.96, "electronic_permittivity_tensor": [[4.27, 0, 0], [0, 4.46, 0], [0, 0, 4.37]], "born_charges_e": [{"site": "Cd", "mean": 2.25, "tensor": [[2.16, 0, 0], [0, 2.32, -0.07], [0, 0.07, 2.28]]}, {"site": "Zn", "mean": 2.17, "tensor": [[2.18, 0, 0], [0, 2.2, 0.06], [0, -0.12, 2.12]]}, {"site": "O1", "mean": -2.22, "tensor": [[-2.22, 0, 0], [0, -2.23, -0.06], [0, -0.03, -2.22]]}, {"site": "O2", "mean": -2.2, "tensor": [[-2.13, 0, 0], [0, -2.3, 0.04], [0, 0, -2.18]]}]}, "structure": {"cell": {"a": 3.366, "b": 6.925, "c": 4.734}, "sites": [["Cd", "2a", 0, 0.1399, 0], ["Zn", "2a", 0, 0.6143, 0.0076], ["O", "2a", 0, 0.3991, 0.7321], ["O", "2a", 0, 0.8571, 0.7968]], "relaxed_in": "r²SCAN", "starting_structure": "a calculated one from the Alexandria database"}, "ground_state": {"method": "r²SCAN", "program": "dft", "energy_above_hull_meV_per_atom": 66, "magnetic_order": "none"}, "notes_on_the_results": {"notes": ["Where the gap without exact exchange is narrow or closed, as it is here, HSE06's electronic permittivity can be far off.", "The remaining notes are on the crystal's structure and ground state.", "Another structure of this formula, one from Alexandria in space group Pna2_1, lies 25 meV per atom below the crystal."]}, "run_times": {"this_property": ["HSE06 single point (8 atoms, 80 k-points): 15 s on 16 vCPUs (AMD EPYC).", "HSE06 DFPT permittivity and Born charges with their ground state (8 atoms, 80 k-points, 840-point k-mesh for the field's response in a reduced basis, 1,536-point k-mesh for the sum of the electric susceptibility, 24-point k-mesh for the exact exchange in that response): 14 min on 32 vCPUs (Intel Xeon).", "Together these used 7.7 vCPU-hours."]}}